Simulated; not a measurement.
{"formula": "Cs4Tl2O", "space_group": "R-3m", "property": "Bader charges", "method": {"name": "r²SCAN, with Bader's analysis of the density", "program": "our DFT code", "known_error": "In our tests on over 100 crystals, our DFT code's and VASP's mean charges of an element differed by 0.01 e in the median, and by about 0.3 e at most, in perchlorates, where our DFT code's match a calculation with all the electrons."}, "notes": ["A Bader charge is not an oxidation state: in a salt it's usually smaller, and in an alloy it also counts how the atoms share the space.", "Our own script averages the atoms' charges, and gives any maximum of the density on a bond between two like atoms of a non-metal or metalloid to those atoms.", "Electrons between the atoms, as in an electride, count as an atom's unless the density has a maximum there.", "The values leave out spin–orbit coupling.", "The remaining notes are on the crystal's structure and ground state.", "The ground state's two gaps alone don't show whether spin–orbit coupling has inverted the bands."], "caution": "The crystal's structure or ground state is in some doubt; see the notes after the results.", "values": {"mean_charges_e": {"Cs": 0.68, "Tl": -0.63, "O": -1.44}, "mean_basin_volumes_Å3": {"Cs": 42.4, "Tl": 51.4, "O": 18.4}}, "structure": {"cell": {"a": 12.147, "c": 20.466}, "sites": [["Cs", "18h", 0.1024, 0.8976, 0.9141], ["Cs", "18h", 0.1102, 0.8898, 0.2576], ["Tl", "18h", 0.0885, 0.9115, 0.564], ["O", "3a", 0, 0, 0], ["O", "6c", 0, 0, 0.1788]], "relaxed_in": "r²SCAN", "starting_structure": "a calculated one from the Materials Project"}, "ground_state": {"method": "r²SCAN", "program": "our DFT code", "energy_above_hull_meV_per_atom": 2, "magnetic_order": "ferromagnetic", "kind_of_order_is_decided_in_this_method": false}, "notes_on_the_results": {"notes": ["The remaining notes are on the crystal's structure and ground state.", "The magnetic order is undecided, since a rougher run with opposed spins, which are slight within the atomic spheres, ended near or below parallel spins and wasn't followed up. DFT often gives a metal weak moments that the real one lacks, so this one's may not be real.", "The moments vanish in a run with spin–orbit coupling, so the magnetic order that is given may exist only without it."]}, "run_times": {"this_property": ["Our DFT code, r²SCAN single point with Bader charges (21 atoms, 5×5×5 k-mesh, spin-polarised): 62 s on 16 vCPUs (AMD EPYC)."]}}